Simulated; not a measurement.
{"formula": "SrPd4Ga2Al", "space_group": "R-3m", "property": "Bader charges", "method": {"name": "r²SCAN, with Bader's analysis of the density", "program": "our DFT code", "known_error": "In our tests on over 100 crystals, our DFT code's and VASP's mean charges of an element differed by 0.01 e in the median, and by about 0.3 e at most, in perchlorates, where our DFT code's match a calculation with all the electrons."}, "notes": ["Sites are numbered by element in the order of the structure's list, and are given only where an element's atoms differ by 0.05 e or more.", "A Bader charge is not an oxidation state: in a salt it's usually smaller, and in an alloy it also counts how the atoms share the space.", "Our own script averages the atoms' charges, and gives any maximum of the density on a bond between two like atoms of a non-metal or metalloid to those atoms.", "Electrons between the atoms, as in an electride, count as an atom's unless the density has a maximum there."], "structure": {"cell": {"a": 4.309, "c": 26.98}, "sites": [["Sr", "3a", 0, 0, 0], ["Pd", "6c", 0, 0, 0.1369], ["Pd", "6c", 0, 0, 0.4103], ["Ga", "6c", 0, 0, 0.2387], ["Al", "3b", 0, 0, 0.5]], "relaxed_in": "r²SCAN", "starting_structure": "a calculated one from the Alexandria database"}, "values": {"mean_charges_e": {"Sr": 1.39, "Pd": -1.01, "Ga": 0.36, "Al": 1.94}, "charges_of_unlike_sites_e": {"Pd1": -0.89, "Pd2": -1.14}, "mean_basin_volumes_Å3": {"Sr": 19.7, "Pd": 21.9, "Ga": 15.7, "Al": 5.9}}, "ground_state": {"method": "r²SCAN", "program": "our DFT code", "energy_above_hull_meV_per_atom": 113, "magnetic_order": "none"}, "run_times": {"this_property": ["Our DFT code, r²SCAN single point with Bader charges (8 atoms, 722 k-points): 53 s on 4 vCPUs (Intel Xeon)."]}}